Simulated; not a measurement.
{"material": "P6/mmm NbAu₂(11-20) on Pnma SrRuO₃(100)", "family": "joints between two conductors", "design": {"substrate": "SrRuO3", "film": "NbAu2", "fit": 1}, "method": "One abrupt interface between two stoichiometric slabs in vacuum, at 0 K, with the film strained to the substrate. Indices are on the axes of each space group's standard setting. Each crystal was relaxed beforehand in r²SCAN+rVV10 in VASP. The learned potential PET-MAD ranked its faces and endings, and with D3 chose the arrangement, and but for magnetic metals and some other magnets set the film's thinning and inner displacements and each slab's far face, which DFT holds as they are. r²SCAN+rVV10 in our DFT code (PAW, 480 eV, dipole correction) relaxed up to 6 Å on each side of the interface, and the same atoms of each slab alone, for up to three pairs of endings. The values are those of the pair with the highest work of separation less the cost of its two cuts, which is the potential's less what the bare slabs gain in DFT.", "check_against_measurements": {"summary": "The works were compared with published values for 30 pairs. The 6 pairs of solid elements, whose values rest on estimated surface energies, were 0.27 J/m² off (root mean square), but the 24 of a metal on a carbide, nitride or boride, mostly measured as liquid drops and then raised by 28% (the median by which the solid metals' calculated surface energies exceed their liquids' measured surface tensions), were 1.3 J/m² too high on average, and their differences hardly beat predicting none (1.15 against 1.26 J/m²). The work functions of 41 faces, nearly all of elements, were 0.31 eV off, and 0.11 eV too low on average. Works between other compounds, and the distance, are unchecked. About a fifth of the library was added after this comparison: most of its magnets, ordered alloys and semimetals, every crystal of over 24 atoms, and those with Pr, Nd or a noble gas.", "properties": {"work of separation": {"bar": "missed, with an error in a change of 1.18 J/m², against a bar of 0.45 and 1.44 for predicting no change", "least_change_taken_as_resolved": "1.45 J/m²"}, "contact potential": {"bar": "missed, with an error in a change of 0.41 eV, against a bar of 0.30 and 0.82 for predicting no change", "least_change_taken_as_resolved": "0.45 eV"}}}, "warnings": ["Nothing tests how far the two crystals would react in time, or whether this interface could be grown. Other faces, endings or oxygen contents can give very different values."], "substrate": {"formula": "SrRuO3", "space_group": "Pnma", "lattice_lengths_A": [5.531, 7.848, 5.568], "face": "(100)", "cells_in_the_ending": 1, "outer_planes_before_relaxing": "SrRu₂O₂, O₂ at 1.2 Å, O₂ at 1.6 Å, Sr₂Ru₂O₂ at 2.8 Å (the cut goes through a plane of Sr₂Ru₂O₂, and leaves it partly filled, with SrRu₂O₂)", "on_the_relaxed_bare_face": "each element's outermost atom lies at a depth of 0.0 Å for O, 0.3 Å for Ru and 0.6 Å for Sr", "bare_work_function_eV": 3.29}, "film": {"formula": "NbAu2", "space_group": "P6/mmm", "lattice_lengths_A": [4.65, 4.65, 2.733], "face": "(11-20)", "cells_in_the_ending": 1, "outer_planes_before_relaxing": "NbAu₂, NbAu₂ at 2.3 Å", "on_the_relaxed_bare_face": "each element's outermost atom lies at a depth of 0.0 Å for Au and 0.4 Å for Nb", "note": "The lattice lengths are the unstrained crystal's, and the bare levels the strained film's.", "bare_work_function_eV": 5.21}, "fit": "2 cells of NbAu₂(11-20) on 1 of SrRuO₃(100), with [0001] along [001], in 43.7 Å² and 80 atoms; the film is strained by +1.8% and −2.6% in the plane and +0.9% along its normal", "values": {"work_of_separation_J_per_m2": 2.81, "shortest_distance_across_A": 1.92, "contact_potential_eV": 1.92}, "standard_errors": {}, "definitions": {"work_of_separation_J_per_m2": "The energy to part the interface into two relaxed slabs, with the film still strained.", "shortest_distance_across_A": "The shortest distance between an atom of the substrate and one of the film.", "contact_potential_eV": "The film's work function less the substrate's, on the bare faces that join."}, "search": ["the learned potential PET-MAD, with D3's dispersion, relaxed 30 placings of 3 pairs of endings, and has a work of separation of 3.04 J/m² for this one", "SrRuO₃ ends, before relaxing and in one cell of its face, in SrRu₂O₂, O₂ at 1.2 Å, O₂ at 1.6 Å, Sr₂Ru₂O₂ at 2.8 Å (the cut goes through a plane of Sr₂Ru₂O₂, and leaves it partly filled, with SrRu₂O₂)", "NbAu₂ ends, before relaxing and in one cell of its face, in NbAu₂, NbAu₂ at 2.3 Å", "in the search, ferromagnetic SrRuO₃ kept its bulk's structure throughout"], "other_endings": ["in the same DFT with SrRuO₃ ending in O, O at 0.3 Å, Sr₂Ru₂O₂ at 1.5 Å, O₂ at 2.8 Å (the cut goes through a plane of O₂, and leaves it partly filled, with O), which ranks 0.12 J/m² behind: contact potential +0.21 eV and work of separation 2.26 J/m², with a bare work function of 5.00 eV for SrRuO₃ and Nb–O nearest across (its joined cell's furthest atom, of O, moved 0.49 Å)", "in the same DFT with SrRuO₃ ending in O₂, Sr₂Ru₂O₂ at 1.2 Å, O₂ at 2.4 Å, O₂ at 2.8 Å, which ranks 0.18 J/m² behind: contact potential +0.28 eV and work of separation 2.10 J/m², with a bare work function of 4.93 eV for SrRuO₃ and Nb–O nearest across (its joined cell's furthest atom, of Nb, moved 0.77 Å)"], "bonding": "shortest distance across 1.92 Å (Nb–O, the film's atom first); contacts within 1.17 times their covalent radii and 0.7 Å of both atoms' shortest: Nb–O 2.3 per nm² at 1.92 Å, Au–Ru 9.2 per nm² at 2.70–2.74 Å, Au–Sr 9.2 per nm² at 3.23–3.34 Å", "structure": {"cell_A": [[5.568, 0.0, 0.0], [0.0, 7.848, 0.0], [0.0, 0.0, 40.32]], "symbols": "Sr O O O O Sr O Ru Ru O Sr O O O O Sr O Ru Ru O Sr O O O O Sr O Ru Ru O Sr O O O O Sr O Ru Ru O Sr O O O O Sr O Ru Ru O Nb Au Au Nb Au Au Nb Au Au Nb Au Au Nb Au Au Nb Au Au Nb Au Au Nb Au Au Nb Au Au Nb Au Au", "substrate_atoms": 50, "positions_from_the_learned_potential_A": [[0.02, 5.89, 7.33], [4.34, 3.7, 8.43], [4.34, 0.23, 8.43], [1.55, 4.15, 8.76], [1.55, 7.62, 8.76], [2.8, 1.96, 9.85], [5.26, 5.89, 9.96], [0.0, 0.0, 9.98], [0.0, 3.92, 9.98], [0.31, 1.96, 10.0], [2.77, 5.89, 10.1], [4.01, 3.7, 11.2], [4.01, 0.23, 11.2], [1.23, 4.15, 11.52], [1.23, 7.62, 11.52], [5.55, 1.96, 12.62], [3.09, 5.89, 12.72], [2.78, 0.0, 12.74], [2.78, 3.92, 12.74], [2.48, 1.96, 12.76], [0.02, 5.89, 12.87], [4.34, 3.7, 13.96], [4.34, 0.23, 13.96], [1.55, 4.15, 14.29], [1.55, 7.62, 14.29], [2.8, 1.96, 15.38], [5.26, 5.89, 15.49], [0.0, 0.0, 15.51], [0.0, 3.92, 15.51], [0.31, 1.96, 15.53], [2.77, 5.89, 15.63], [4.01, 3.7, 16.73], [4.01, 0.23, 16.73], [1.23, 4.15, 17.05], [1.23, 7.62, 17.05], [5.55, 1.96, 18.15], [3.09, 5.89, 18.25], [2.78, 0.0, 18.27], [2.78, 3.92, 18.27], [2.48, 1.96, 18.29], [0.02, 5.89, 18.4], [4.34, 3.7, 19.49], [4.34, 0.23, 19.49], [1.55, 4.15, 19.82], [1.55, 7.62, 19.82], [2.8, 1.96, 20.92], [5.26, 5.89, 21.02], [0.0, 0.0, 21.04], [0.0, 3.92, 21.04], [0.31, 1.96, 21.06], [2.69, 5.89, 32.61], [4.09, 0.56, 32.98], [4.09, 3.38, 32.99], [2.69, 1.97, 30.58], [4.08, 4.55, 30.49], [4.08, 7.23, 30.49], [2.69, 5.89, 28.16], [4.09, 0.64, 28.16], [4.09, 3.29, 28.16], [2.7, 1.97, 25.73], [4.1, 4.56, 25.83], [4.08, 7.23, 25.83], [2.68, 5.89, 23.75], [4.09, 0.54, 23.38], [4.08, 3.4, 23.38], [5.48, 5.89, 32.61], [1.3, 0.56, 32.98], [1.3, 3.38, 32.99], [5.47, 1.97, 30.58], [1.29, 4.55, 30.49], [1.3, 7.23, 30.49], [5.48, 5.89, 28.16], [1.3, 0.64, 28.16], [1.3, 3.29, 28.16], [5.48, 1.97, 25.73], [1.31, 4.56, 25.86], [1.29, 7.22, 25.86], [5.42, 5.89, 22.95], [1.32, 0.52, 23.42], [1.31, 3.4, 23.43]], "relaxed_positions_A": [[0.02, 5.89, 7.33], [4.34, 3.7, 8.43], [4.34, 0.23, 8.43], [1.55, 4.15, 8.76], [1.55, 7.62, 8.76], [2.8, 1.96, 9.85], [5.26, 5.89, 9.96], [0.0, 0.0, 9.98], [0.0, 3.92, 9.98], [0.31, 1.96, 10.0], [2.77, 5.89, 10.1], [4.01, 3.7, 11.2], [4.01, 0.23, 11.2], [1.23, 4.15, 11.52], [1.23, 7.62, 11.52], [5.55, 1.96, 12.62], [3.09, 5.89, 12.72], [2.78, 0.0, 12.74], [2.78, 3.92, 12.74], [2.48, 1.96, 12.76], [0.02, 5.89, 12.87], [4.34, 3.7, 13.96], [4.34, 0.23, 13.96], [1.55, 4.15, 14.29], [1.55, 7.62, 14.29], [2.8, 1.96, 15.38], [5.26, 5.89, 15.49], [0.0, 0.0, 15.51], [0.0, 3.92, 15.51], [0.31, 1.96, 15.53], [2.77, 5.89, 15.63], [4.01, 3.71, 16.71], [4.01, 0.22, 16.71], [1.2, 4.15, 17.05], [1.2, 7.62, 17.05], [5.52, 1.96, 18.13], [3.09, 5.89, 18.13], [2.77, -0.04, 18.31], [2.77, 3.96, 18.31], [2.49, 1.96, 18.25], [0.01, 5.89, 18.5], [4.32, 3.75, 19.47], [4.32, 0.18, 19.47], [1.56, 4.18, 19.79], [1.56, 7.6, 19.79], [2.83, 1.96, 20.72], [5.35, 5.89, 21.29], [0.05, 0.07, 21.08], [0.05, 3.86, 21.08], [0.27, 1.96, 20.74], [2.72, 5.9, 32.54], [4.12, 0.56, 32.91], [4.12, 3.38, 32.92], [2.72, 1.97, 30.51], [4.11, 4.55, 30.42], [4.11, 7.23, 30.42], [2.73, 5.89, 28.09], [4.12, 0.64, 28.09], [4.12, 3.3, 28.09], [2.73, 1.97, 25.72], [4.12, 4.56, 25.76], [4.12, 7.22, 25.76], [2.73, 5.89, 23.6], [4.14, 0.58, 23.33], [4.14, 3.36, 23.33], [5.51, 5.9, 32.54], [1.33, 0.56, 32.91], [1.33, 3.38, 32.92], [5.5, 1.97, 30.51], [1.32, 4.55, 30.42], [1.33, 7.23, 30.42], [5.51, 5.89, 28.09], [1.33, 0.64, 28.09], [1.33, 3.3, 28.09], [5.52, 1.97, 25.71], [1.33, 4.57, 25.78], [1.33, 7.22, 25.78], [5.49, 5.89, 23.21], [1.36, 0.58, 23.38], [1.36, 3.36, 23.38]], "largest_force_eV_per_A": 0.079}, "run_times": ["structure search with the learned potential PET-MAD and D3 (80 atoms): 155 s on 16 vCPUs (AMD EPYC).", "r²SCAN+rVV10 relaxation of a slab in our DFT code, 9 runs (30 to 80 atoms): 118 to 2,132 s each on 16 vCPUs (AMD EPYC, Intel Xeon).", "r²SCAN+rVV10 single point of a slab in our DFT code, 7 runs (30 to 80 atoms): 32 to 562 s each on 16 vCPUs (AMD EPYC, Intel Xeon)."]}